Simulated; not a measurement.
{"formula": "Sn7GeO16", "space_group": "Immm", "property": "shifts of the vibrations at Γ with pressure", "method": {"name": "harmonic modes at Γ, from force constants by perturbation theory in r²SCAN, in cells with 2% less and more volume, with the shape and atoms relaxed", "program": "The DFT code, with our own scripts for the modes and their slopes", "known_error": "In our tests on 14 insulators without moments, half of 62 measured slopes, all under 10 cm⁻¹ per GPa, were met within 0.4, and nine in ten within 1.1."}, "notes": ["A Grüneisen parameter is −d ln ν/d ln V, and a slope is that times the frequency over the bulk modulus, both at zero pressure and 0 K.", "In our tests, two codes' Grüneisen parameters differed by up to 0.15 for lines above 170 cm⁻¹, and mostly by up to 0.4 for those from 90 to 150, and none under 90 was compared. For a line near 90 cm⁻¹ that pressure softens fast, they were −5.9 and −4.4.", "Polar modes are taken at their transverse frequencies.", "The values leave out spin–orbit coupling.", "The remaining notes are on the crystal's structure and ground state.", "The gap of an oxide of Zn, Cd, In or tetravalent Sn in r²SCAN is often half the real one."], "values": {"highest_mode_slope_cm-1_per_GPa": 6.1, "highest_mode_gruneisen_parameter": 1.59, "least_gruneisen_parameter_of_modes_from_50_cm-1": -6.0, "modes": [{"frequency_cm-1": 98, "symmetry": "B3g", "allowed_in": "Raman", "gruneisen_parameter": -0.5, "slope_cm-1_per_GPa": -0.2, "kinetic_energy_and_motion": "Sn 94%"}, {"frequency_cm-1": 100, "symmetry": "B2g", "allowed_in": "Raman", "gruneisen_parameter": -0.6, "slope_cm-1_per_GPa": -0.3, "kinetic_energy_and_motion": "Sn 93%"}, {"frequency_cm-1": 107, "symmetry": "B2u", "allowed_in": "infrared", "gruneisen_parameter": -0.4, "slope_cm-1_per_GPa": -0.2, "kinetic_energy_and_motion": "Sn 85%"}, {"frequency_cm-1": 113, "symmetry": "B3u", "allowed_in": "infrared", "gruneisen_parameter": -0.1, "slope_cm-1_per_GPa": -0.1, "kinetic_energy_and_motion": "Sn 83%"}, {"frequency_cm-1": 121, "symmetry": "B1g", "allowed_in": "Raman", "gruneisen_parameter": -6.0, "slope_cm-1_per_GPa": -3.5, "kinetic_energy_and_motion": "O 100%"}, {"frequency_cm-1": 134, "symmetry": "B2g", "allowed_in": "Raman", "gruneisen_parameter": -0.6, "slope_cm-1_per_GPa": -0.4, "kinetic_energy_and_motion": "Sn 94%"}, {"frequency_cm-1": 151, "symmetry": "B2u", "allowed_in": "infrared", "gruneisen_parameter": 0.2, "slope_cm-1_per_GPa": 0.2, "kinetic_energy_and_motion": "Sn 69%, Ge 26%"}, {"frequency_cm-1": 155, "symmetry": "B1u", "allowed_in": "infrared", "gruneisen_parameter": 0.4, "slope_cm-1_per_GPa": 0.3, "kinetic_energy_and_motion": "Sn 87%"}, {"frequency_cm-1": 179, "symmetry": "B3g", "allowed_in": "Raman", "gruneisen_parameter": 1.75, "slope_cm-1_per_GPa": 1.5, "kinetic_energy_and_motion": "Sn 92%"}, {"frequency_cm-1": 191, "symmetry": "B3g", "allowed_in": "Raman", "gruneisen_parameter": 0.62, "slope_cm-1_per_GPa": 0.6, "kinetic_energy_and_motion": "Sn 53%, O 47%"}, {"frequency_cm-1": 192, "symmetry": "B3u", "allowed_in": "infrared", "gruneisen_parameter": 3.1, "slope_cm-1_per_GPa": 2.9, "kinetic_energy_and_motion": "Ge 54%, Sn 34%"}, {"frequency_cm-1": 206, "symmetry": "B2g", "allowed_in": "Raman", "gruneisen_parameter": 0.66, "slope_cm-1_per_GPa": 0.7, "kinetic_energy_and_motion": "Sn 51%, O 49%"}, {"frequency_cm-1": 209, "symmetry": "B3u", "allowed_in": "infrared", "gruneisen_parameter": 0.98, "slope_cm-1_per_GPa": 1.0, "kinetic_energy_and_motion": "Sn 63%, O 36%"}, {"frequency_cm-1": 212, "symmetry": "B2u", "allowed_in": "infrared", "gruneisen_parameter": 0.75, "slope_cm-1_per_GPa": 0.8, "kinetic_energy_and_motion": "O 50%, Sn 41%"}, {"frequency_cm-1": 227, "symmetry": "Ag", "allowed_in": "Raman", "gruneisen_parameter": 0.71, "slope_cm-1_per_GPa": 0.8, "kinetic_energy_and_motion": "Sn 92%"}, {"frequency_cm-1": 233, "symmetry": "B1u", "allowed_in": "infrared", "gruneisen_parameter": 0.71, "slope_cm-1_per_GPa": 0.8, "kinetic_energy_and_motion": "Sn 90%"}, {"frequency_cm-1": 233, "symmetry": "Au", "allowed_in": "neither Raman nor infrared", "gruneisen_parameter": -0.66, "slope_cm-1_per_GPa": -0.8, "kinetic_energy_and_motion": "O 100%"}, {"frequency_cm-1": 236, "symmetry": "Ag", "allowed_in": "Raman", "gruneisen_parameter": 0.65, "slope_cm-1_per_GPa": 0.7, "kinetic_energy_and_motion": "Sn 91%"}, {"frequency_cm-1": 243, "symmetry": "B2u", "allowed_in": "infrared", "gruneisen_parameter": -0.34, "slope_cm-1_per_GPa": -0.4, "kinetic_energy_and_motion": "O 84%"}, {"frequency_cm-1": 250, "symmetry": "B1g", "allowed_in": "Raman", "gruneisen_parameter": -0.35, "slope_cm-1_per_GPa": -0.4, "kinetic_energy_and_motion": "O 100%"}, {"frequency_cm-1": 251, "symmetry": "B3u", "allowed_in": "infrared", "gruneisen_parameter": -0.2, "slope_cm-1_per_GPa": -0.2, "kinetic_energy_and_motion": "O 70%, Sn 30%"}, {"frequency_cm-1": 251, "symmetry": "B1u", "allowed_in": "infrared", "gruneisen_parameter": 0.77, "slope_cm-1_per_GPa": 0.9, "kinetic_energy_and_motion": "Sn 67%, Ge 24%"}, {"frequency_cm-1": 259, "symmetry": "Au", "allowed_in": "neither Raman nor infrared", "gruneisen_parameter": -0.25, "slope_cm-1_per_GPa": -0.3, "kinetic_energy_and_motion": "O 100%"}, {"frequency_cm-1": 261, "symmetry": "B1g", "allowed_in": "Raman", "gruneisen_parameter": -0.18, "slope_cm-1_per_GPa": -0.2, "kinetic_energy_and_motion": "O 100%"}, {"frequency_cm-1": 268, "symmetry": "B2u", "allowed_in": "infrared", "gruneisen_parameter": 0.26, "slope_cm-1_per_GPa": 0.3, "kinetic_energy_and_motion": "O 91%"}, {"frequency_cm-1": 283, "symmetry": "B3u", "allowed_in": "infrared", "gruneisen_parameter": 2.75, "slope_cm-1_per_GPa": 3.8, "kinetic_energy_and_motion": "Sn 55%, O 25%, Ge 20%"}, {"frequency_cm-1": 283, "symmetry": "B2g", "allowed_in": "Raman", "gruneisen_parameter": 0.1, "slope_cm-1_per_GPa": 0.1, "kinetic_energy_and_motion": "O 97%"}, {"frequency_cm-1": 289, "symmetry": "B2u", "allowed_in": "infrared", "gruneisen_parameter": 1.6, "slope_cm-1_per_GPa": 2.2, "kinetic_energy_and_motion": "Sn 73%, Ge 19%"}, {"frequency_cm-1": 293, "symmetry": "B1g", "allowed_in": "Raman", "gruneisen_parameter": 0.27, "slope_cm-1_per_GPa": 0.4, "kinetic_energy_and_motion": "O 100%"}, {"frequency_cm-1": 293, "symmetry": "Au", "allowed_in": "neither Raman nor infrared", "gruneisen_parameter": 0.25, "slope_cm-1_per_GPa": 0.4, "kinetic_energy_and_motion": "O 100%"}, {"frequency_cm-1": 303, "symmetry": "B3g", "allowed_in": "Raman", "gruneisen_parameter": 1.33, "slope_cm-1_per_GPa": 2.0, "kinetic_energy_and_motion": "Sn 52%, O 48%"}, {"frequency_cm-1": 307, "symmetry": "Ag", "allowed_in": "Raman", "gruneisen_parameter": 0.91, "slope_cm-1_per_GPa": 1.4, "kinetic_energy_and_motion": "Sn 96%"}, {"frequency_cm-1": 321, "symmetry": "B3u", "allowed_in": "infrared", "gruneisen_parameter": 1.53, "slope_cm-1_per_GPa": 2.4, "kinetic_energy_and_motion": "O 49%, Sn 45%"}, {"frequency_cm-1": 322, "symmetry": "B1u", "allowed_in": "infrared", "gruneisen_parameter": 1.0, "slope_cm-1_per_GPa": 1.6, "kinetic_energy_and_motion": "Ge 52%, Sn 43%"}, {"frequency_cm-1": 322, "symmetry": "B2g", "allowed_in": "Raman", "gruneisen_parameter": 1.0, "slope_cm-1_per_GPa": 1.6, "kinetic_energy_and_motion": "O 52%, Sn 48%"}, {"frequency_cm-1": 326, "symmetry": "B2u", "allowed_in": "infrared", "gruneisen_parameter": 1.21, "slope_cm-1_per_GPa": 1.9, "kinetic_energy_and_motion": "O 51%, Sn 32%, Ge 17%"}, {"frequency_cm-1": 386, "symmetry": "B1g", "allowed_in": "Raman", "gruneisen_parameter": 0.67, "slope_cm-1_per_GPa": 1.3, "kinetic_energy_and_motion": "O 100%"}, {"frequency_cm-1": 447, "symmetry": "B3g", "allowed_in": "Raman", "gruneisen_parameter": 1.64, "slope_cm-1_per_GPa": 3.6, "kinetic_energy_and_motion": "O 100%"}, {"frequency_cm-1": 455, "symmetry": "B1u", "allowed_in": "infrared", "gruneisen_parameter": 1.46, "slope_cm-1_per_GPa": 3.2, "kinetic_energy_and_motion": "O 78%, Sn 16%; stretches Sn–O"}, {"frequency_cm-1": 483, "symmetry": "B2g", "allowed_in": "Raman", "gruneisen_parameter": 1.39, "slope_cm-1_per_GPa": 3.3, "kinetic_energy_and_motion": "O 100%; stretches Sn–O"}, {"frequency_cm-1": 506, "symmetry": "Ag", "allowed_in": "Raman", "gruneisen_parameter": 1.46, "slope_cm-1_per_GPa": 3.6, "kinetic_energy_and_motion": "O 94%; stretches Sn–O"}, {"frequency_cm-1": 512, "symmetry": "B1u", "allowed_in": "infrared", "gruneisen_parameter": 1.37, "slope_cm-1_per_GPa": 3.4, "kinetic_energy_and_motion": "O 91%; stretches Sn–O"}, {"frequency_cm-1": 515, "symmetry": "B2u", "allowed_in": "infrared", "gruneisen_parameter": 1.94, "slope_cm-1_per_GPa": 4.9, "kinetic_energy_and_motion": "O 96%; stretches Ge–O and Sn–O"}, {"frequency_cm-1": 519, "symmetry": "B3g", "allowed_in": "Raman", "gruneisen_parameter": 1.27, "slope_cm-1_per_GPa": 3.2, "kinetic_energy_and_motion": "O 99%; stretches Sn–O"}, {"frequency_cm-1": 526, "symmetry": "B3u", "allowed_in": "infrared", "gruneisen_parameter": 2.13, "slope_cm-1_per_GPa": 5.5, "kinetic_energy_and_motion": "O 93%; stretches Sn–O"}, {"frequency_cm-1": 540, "symmetry": "B1u", "allowed_in": "infrared", "gruneisen_parameter": 1.18, "slope_cm-1_per_GPa": 3.1, "kinetic_energy_and_motion": "O 93%; stretches Sn–O"}, {"frequency_cm-1": 542, "symmetry": "B3g", "allowed_in": "Raman", "gruneisen_parameter": 2.37, "slope_cm-1_per_GPa": 6.2, "kinetic_energy_and_motion": "O 96%; stretches Sn–O"}, {"frequency_cm-1": 543, "symmetry": "B2u", "allowed_in": "infrared", "gruneisen_parameter": 1.22, "slope_cm-1_per_GPa": 3.2, "kinetic_energy_and_motion": "O 97%; stretches Sn–O"}, {"frequency_cm-1": 544, "symmetry": "Ag", "allowed_in": "Raman", "gruneisen_parameter": 1.28, "slope_cm-1_per_GPa": 3.4, "kinetic_energy_and_motion": "O 93%; stretches Sn–O"}, {"frequency_cm-1": 548, "symmetry": "B3u", "allowed_in": "infrared", "gruneisen_parameter": 1.21, "slope_cm-1_per_GPa": 3.2, "kinetic_energy_and_motion": "O 99%; stretches Sn–O"}, {"frequency_cm-1": 551, "symmetry": "B2g", "allowed_in": "Raman", "gruneisen_parameter": 1.14, "slope_cm-1_per_GPa": 3.1, "kinetic_energy_and_motion": "O 98%; stretches Sn–O"}, {"frequency_cm-1": 571, "symmetry": "B1u", "allowed_in": "infrared", "gruneisen_parameter": 1.4, "slope_cm-1_per_GPa": 3.9, "kinetic_energy_and_motion": "O 92%; stretches Sn–O"}, {"frequency_cm-1": 577, "symmetry": "B2g", "allowed_in": "Raman", "gruneisen_parameter": 1.11, "slope_cm-1_per_GPa": 3.1, "kinetic_energy_and_motion": "O 96%; stretches Sn–O"}, {"frequency_cm-1": 584, "symmetry": "B2u", "allowed_in": "infrared", "gruneisen_parameter": 1.53, "slope_cm-1_per_GPa": 4.3, "kinetic_energy_and_motion": "O 95%; stretches Sn–O"}, {"frequency_cm-1": 595, "symmetry": "Ag", "allowed_in": "Raman", "gruneisen_parameter": 1.26, "slope_cm-1_per_GPa": 3.6, "kinetic_energy_and_motion": "O 98%; stretches Sn–O"}, {"frequency_cm-1": 598, "symmetry": "B3g", "allowed_in": "Raman", "gruneisen_parameter": 2.33, "slope_cm-1_per_GPa": 6.8, "kinetic_energy_and_motion": "O 95%; stretches Sn–O"}, {"frequency_cm-1": 603, "symmetry": "B3u", "allowed_in": "infrared", "gruneisen_parameter": 2.28, "slope_cm-1_per_GPa": 6.7, "kinetic_energy_and_motion": "O 94%; stretches Sn–O"}, {"frequency_cm-1": 605, "symmetry": "B2g", "allowed_in": "Raman", "gruneisen_parameter": 2.21, "slope_cm-1_per_GPa": 6.5, "kinetic_energy_and_motion": "O 95%; stretches Sn–O"}, {"frequency_cm-1": 609, "symmetry": "B2u", "allowed_in": "infrared", "gruneisen_parameter": 2.22, "slope_cm-1_per_GPa": 6.6, "kinetic_energy_and_motion": "O 93%; stretches Sn–O"}, {"frequency_cm-1": 625, "symmetry": "B1u", "allowed_in": "infrared", "gruneisen_parameter": 1.03, "slope_cm-1_per_GPa": 3.1, "kinetic_energy_and_motion": "O 97%; stretches Sn–O"}, {"frequency_cm-1": 631, "symmetry": "Ag", "allowed_in": "Raman", "gruneisen_parameter": 1.47, "slope_cm-1_per_GPa": 4.5, "kinetic_energy_and_motion": "O 98%; stretches Sn–O"}, {"frequency_cm-1": 648, "symmetry": "B3u", "allowed_in": "infrared", "gruneisen_parameter": 2.16, "slope_cm-1_per_GPa": 6.8, "kinetic_energy_and_motion": "O 93%; stretches Sn–O"}, {"frequency_cm-1": 692, "symmetry": "Ag", "allowed_in": "Raman", "gruneisen_parameter": 1.7, "slope_cm-1_per_GPa": 5.7, "kinetic_energy_and_motion": "O 98%; stretches Sn–O"}, {"frequency_cm-1": 709, "symmetry": "B1u", "allowed_in": "infrared", "gruneisen_parameter": 1.66, "slope_cm-1_per_GPa": 5.7, "kinetic_energy_and_motion": "O 99%; stretches Sn–O"}, {"frequency_cm-1": 742, "symmetry": "Ag", "allowed_in": "Raman", "gruneisen_parameter": 1.57, "slope_cm-1_per_GPa": 5.7, "kinetic_energy_and_motion": "O 99%; stretches Sn–O"}, {"frequency_cm-1": 743, "symmetry": "B1u", "allowed_in": "infrared", "gruneisen_parameter": 1.56, "slope_cm-1_per_GPa": 5.6, "kinetic_energy_and_motion": "O 99%; stretches Sn–O"}, {"frequency_cm-1": 751, "symmetry": "Ag", "allowed_in": "Raman", "gruneisen_parameter": 1.61, "slope_cm-1_per_GPa": 5.9, "kinetic_energy_and_motion": "O 99%; stretches Sn–O"}, {"frequency_cm-1": 755, "symmetry": "B1u", "allowed_in": "infrared", "gruneisen_parameter": 1.56, "slope_cm-1_per_GPa": 5.7, "kinetic_energy_and_motion": "O 99%; stretches Sn–O"}, {"frequency_cm-1": 785, "symmetry": "Ag", "allowed_in": "Raman", "gruneisen_parameter": 1.59, "slope_cm-1_per_GPa": 6.1, "kinetic_energy_and_motion": "O 100%; stretches Sn–O"}], "bulk_modulus_GPa": 206, "percent_change_of_axes_for_1_percent_of_volume": {"a": 0.41, "b": 0.42, "c": 0.17}}, "structure": {"cell": {"a": 6.671, "b": 6.682, "c": 12.634}, "sites": [["Sn", "2a", 0, 0, 0], ["Sn", "4i", 0, 0, 0.2544], ["Sn", "4j", 0.5, 0, 0.1233], ["Sn", "4j", 0.5, 0, 0.3765], ["Ge", "2c", 0.5, 0.5, 0], ["O", "4e", 0.3035, 0, 0], ["O", "4f", 0.2051, 0.5, 0], ["O", "8l", 0, 0.1872, 0.3849], ["O", "8l", 0, 0.1944, 0.1268], ["O", "8m", 0.3064, 0, 0.2491]], "relaxed_in": "r²SCAN", "starting_structure": "an ordered model of a disordered alloy, made by putting other elements into a structure from the Materials Project or the Crystallography Open Database and relaxing it with the learned potential PET-OMat"}, "ground_state": {"method": "r²SCAN", "program": "dft", "energy_above_hull_meV_per_atom": 20, "magnetic_order": "none"}, "notes_on_the_results": {"notes": ["A separate calculation of its harmonic spectrum, by frozen waves, found no imaginary mode at its own wavevectors."]}, "run_times": {"this_property": ["r²SCAN relaxation in a fixed cell, 6 runs (24 atoms, 128 k-points): from 9 s (1 step) to 17 s (4 steps) on 16 vCPUs (AMD EPYC), summing to 81 s.", "r²SCAN DFPT Γ-point phonons with their ground state, 3 runs (24 atoms, 72 k-points): 65 to 79 s each on 16 vCPUs (AMD EPYC), summing to 3.6 min.", "Together these used 79 vCPU-minutes."]}}